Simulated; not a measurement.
{"formula": "V2O4(OH)", "space_group": "C2/m", "property": "band gap and magnetic moments under pressure", "method": {"name": "r²SCAN+U (U = 1 eV on V), from cells of slightly less and more volume with the shape and atoms relaxed, at 0 K", "program": "dft", "known_error": "In our tests of r²SCAN on nine mostly stiff crystals without moments, the gap's dE/d ln V was on average 1.0 eV from the measured one and its dE/dP 7 meV per GPa, though a soft crystal's error per GPa can be many times that, and those tests say nothing of a magnet's slopes."}, "notes": ["The remaining notes are on the crystal's structure and ground state.", "r²SCAN+U can choose the wrong magnetic order, or give one to a crystal that really has none.", "A U can give moments to a compound with one d electron that really has none, as it does the metal SrVO₃, and VO₂, whose ions really pair."], "caution": "Some of these results are doubtful; see the notes after them.", "values": {"gap_slope_with_pressure_meV_per_GPa": 23.6, "gap_slope_with_log_volume_eV": -1.32, "least_direct_gap_slope_with_log_volume_eV": -1.3, "log_moment_slope_with_log_volume": 0.26, "hydrostatic_bulk_modulus_GPa": 55.9}, "structure": {"cell": {"a": 10.189, "b": 3.574, "c": 10.361, "beta": 97.08}, "sites": [["V", "4i", 0.1469, 0, 0.0583], ["V", "4i", 0.1871, 0, 0.3851], ["O", "4i", 0.0213, 0, 0.8895], ["O", "4i", 0.0293, 0, 0.3662], ["O", "4i", 0.2335, 0, 0.23], ["O", "4i", 0.2682, 0, 0.5724], ["O", "4i", 0.3213, 0, 0.9668], ["H", "4i", 0.034, 0, 0.7969]], "relaxed_in": "r²SCAN+U (U = 1 eV on V)", "starting_structure": "a calculated one from the Alexandria database"}, "ground_state": {"method": "r²SCAN+U", "program": "dft", "energy_above_hull_meV_per_atom": 30, "band_gap_eV": 0.27, "magnetic_order": "ferromagnetic", "kind_of_order_is_decided_in_this_method": false}, "notes_on_the_results": {"notes": ["With 1% less and more volume (steps of 0.01 in ln V), and the shape and atoms relaxed, in the same magnetic order, the pressure changes by +0.57 and −0.54 GPa, which is a bulk modulus of 55.9 GPa. Each 1% of volume changes a by 0.80%, b by −0.06% and c by 0.30%, and the angles too.", "The r²SCAN+U gap changes by +13 meV when squeezed and by −13 meV when stretched, so dE/d ln V is −1.32 eV and dE/dP is 23.6 meV per GPa.", "The least direct gap changes by +13 meV when squeezed and by −13 meV when stretched, so its dE/d ln V is −1.30 eV and its dE/dP is 23.3 meV per GPa.", "The integral of the spin density's size, which is 0.16 μB per atom, changes by −0.26% when squeezed and by +0.26% when stretched, so d ln m/d ln V is 0.26. The net moment doesn't change.", "A small strain leads to a lower energy, so the structure may be unstable, and these results are for it with its symmetry kept.", "The remaining notes are on the crystal's structure and ground state.", "Another structure of this formula, one from Alexandria in space group P-1, which starts out like the crystal and relaxes to a lower minimum, lies 6 meV per atom below the crystal.", "The magnetic order is undecided, since the lowest states are too close to rank with confidence."]}, "run_times": {"this_property": ["r²SCAN+U relaxation in a fixed cell, 7 runs (16 atoms, 225 k-points, spin-polarised): from 19 s (1 step) to 91 s (7 steps) on 16 vCPUs (Intel Xeon), summing to 6.1 min.", "r²SCAN+U single point with band energies, 3 runs (16 atoms, 225 k-points, spin-polarised): from 27 s (bands at 184 k-points) to 34 s (bands at 204 k-points) on 16 vCPUs (Intel Xeon), summing to 89 s.", "Together these used 2.0 vCPU-hours."]}}